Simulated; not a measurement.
{"property": "XPS core-level shifts at a defect", "host": "silicon", "formula": "Si", "space_group": "Fd-3m", "defect": "Au on a site of Si next to an interstitial Na", "symbol": "Au_Si–Na_i(-2)", "charge": -2, "series": ["Core-level shifts of Na in silicon", "Core-level shifts of Au in silicon", "Core-level shifts of the host's atoms around a guest on a site of Si next to an interstitial Na in silicon"], "method": "Every value is calculated by DFT, and not measured, in the plane-wave PAW program VASP 6.6.1. The cell has 216 sites, on a lattice from r²SCAN in our DFT code, with one mean-value k-point, a cutoff of 320 eV, a finer grid for the density than usual and the PAW files Au, Na_pv and Si_GW. The start is the lowest state of this charge in an earlier search of many sites, shapes and spins, in r²SCAN and HSE06. Its relaxation is in the meta-GGA r²SCAN, as a closed shell. That state's bonds, charges and core levels are used to choose at most three atoms, within 5.5 Å of the defect. On that structure, r²SCAN, the screened hybrid HSE06 and the GGA PBEsol give each one's binding energy as the difference of two total energies (ΔSCF), without and with a whole core hole. Its electron leaves the cell, the valence electrons relax, and the atoms and the other core electrons are held. The hole has no spin, and there is no spin–orbit coupling. Such an energy holds a constant of the PAW file, so only its shift is given, from a reference in the same supercell. Our own code aligns each cell with the perfect one by its far atoms' core levels, and takes out the potential of a charged defect's images, as Kumagai and Oba's point charges (Phys. Rev. B 89, 195205) in the crystal's calculated static permittivity. The warm-ups start from neutral atoms' density, which in a charged cell draws a harmless warning from VASP's mixer (BRMIX).", "definitions": "A positive shift is to a higher binding energy. It's that between two peaks of one sample, with one Fermi level, in the limit of few defects. A defect that moves the Fermi level also moves all the peaks together, which isn't counted. A charged defect's own potential is counted, with no screening by free carriers or by a nearby defect of the other sign. The initial-state part is from the Kohn–Sham core level in the ground state, and the screening part is the rest, which is negative where the electrons screen the hole better than at the reference. The final state is the one that an SCF with a closed shell reached, and there are no satellites, widths or intensities. Few atoms lie beside a dilute defect, so a shift doesn't show that its peak could be seen. A small v is a vacancy.", "lab_check": "This method missed its lab check, whose mark was a mean miss of 25%. On 36 shifts of a host's atom with one or two known bonds changed, r²SCAN's mean miss was 0.63 eV, or 56% of the measured shifts' mean size (59% in HSE06 and 52% in PBEsol). Of the 34 that were measured at 0.3 eV or more, it gave 33 the right sign and 1 almost no shift, but it gave the smaller shift of Si–H in silicon the wrong sign. All are lines of O, C, Si, Ge or As, so no metal's line was checked, and none was measured at a lone defect in a bulk crystal. They are of the same bond at a surface, at an interface or in a film, where its strain, screening and charge differ. Our shift was too large in 13 of the 14 where our defect was charged (mostly O–H), and too small in 15 of the 22 where it was neutral. On 6 shifts between two forms of a guest, mostly in heavily doped or implanted samples, r²SCAN's mean miss was 2.55 eV (89%), with every sign right. Most of that miss is from two shifts in SiO₂ between forms of opposite charge, which it made about 2.5 times too large.", "known_error": "In our tests in r²SCAN, a cell about twice as large moved 35 shifts at 16 charged defects by a mean 0.02 eV (1.5% of their mean size) and at most 0.08, and 12 shifts at 6 neutral ones by a mean 0.04 eV (6%) and at most 0.15, at a deep defect in silicon. A cutoff of 600 eV with harder PAW files for the light elements moved 20 shifts by a mean 0.01 eV (0.7%). Like atoms' core levels in the perfect cells differ by up to 0.04 eV, and mostly by under 0.01, so a shift of under 0.1 eV means little. Searching 61 defects again, with three times the random moves, found a lower state at 7 of their 183 stable charges (4%).", "notes": ["Of the reference Au_Si(-1): In the search for starts, another spin was too close to this closed shell to tell which is lower.", "With one k-point, atoms that should be alike beside a deep defect in silicon can differ in their places and shifts, and the most shifted of them is the one given. ", "Au's PAW file holds its 5s and 5p shells frozen. It wasn't tested, but in our tests on gas molecules such files made W's and Pt's 4f shifts 31 and 4% larger than all-electron ΔSCF's in PySCF.", "In our tests on a few gas molecules, the frozen core of this PAW file for Si made Si 2p shifts about 10% larger than all-electron ΔSCF's in PySCF with bonds to F or Cl, and about 20% with bonds to O."], "lines": [{"line": "Na 1s", "atom": "Na1", "which": "the defect's own Na", "neighbours_in_r²SCAN": "9 Si at 2.52 to 2.76 Å and 1 Au at 2.55 Å", "against": "the line of Na_i(+1) in the same crystal", "shift_eV": {"r²SCAN": -1.66, "HSE06": -1.71, "PBEsol": -1.53}, "agreement_between_methods": "The three methods agree on the sign. They span 0.18 eV, or 11% of their mean size.", "parts_in_r²SCAN_eV": {"initial_state": -1.58, "screening": -0.08}, "alignment_and_images_included_in_r²SCAN_eV": -0.62, "reference_sites_in_r²SCAN": [{"neighbours": "10 Si at 2.50 to 2.78 Å"}]}, {"line": "Au 4f", "atom": "Au2", "which": "the defect's own Au", "neighbours_in_r²SCAN": "4 Si at 2.31 to 2.44 Å and 1 Na at 2.55 Å", "against": "the line of Au_Si(-1) in the same crystal", "note": "With the hole in the reference the far atoms feel only part of the charge that they do of a hole in the perfect crystal (66% in r²SCAN and 55% in PBEsol). So some charge may have fallen towards that hole, or another final state may lie close by, and this shift is less sure.", "shift_eV": {"r²SCAN": -1.07, "HSE06": -1.2, "PBEsol": -0.9}, "agreement_between_methods": "The three methods agree on the sign. They span 0.30 eV, or 28% of their mean size.", "parts_in_r²SCAN_eV": {"initial_state": -1.11, "screening": 0.04}, "alignment_and_images_included_in_r²SCAN_eV": -0.17, "reference_sites_in_r²SCAN": [{"neighbours": "4 Si at 2.38 to 2.39 Å"}]}, {"line": "Si 2p", "atom": "Si4", "which": "the Si whose bonds the defect changes most, or one of several such, which is on or near a site of its own, 2.4 Å from the nearest part of the defect", "neighbours_in_r²SCAN": "3 Si at 2.32 to 2.40 Å, 1 Au at 2.44 Å and 1 Na at 2.76 Å", "against": "the line of Si in the perfect crystal", "shift_eV": {"r²SCAN": -1.18, "HSE06": -1.21, "PBEsol": -1.06}, "agreement_between_methods": "The three methods agree on the sign. They span 0.15 eV, or 13% of their mean size.", "parts_in_r²SCAN_eV": {"initial_state": -1.12, "screening": -0.06}, "alignment_and_images_included_in_r²SCAN_eV": -0.38, "reference_sites_in_r²SCAN": [{"neighbours": "4 Si at 2.36 Å"}]}], "structure_in_r²SCAN": {"shape": "One Na lies between the sites, with 9 Si at 2.52 to 2.76 Å and 1 Au at 2.55 Å. One Au lies on a 4-fold site of Si, with 4 Si at 2.31 to 2.44 Å and 1 Na at 2.55 Å. Those two atoms are 2.55 Å apart.", "largest_force_eV_per_Å": 0.02, "triplet_above_the_closed_shell_at_this_structure_and_k_point_eV": 0.37, "nearest_and_most_shifted_atoms": {"columns": "atom, x, y and z (Å from the defect's middle), and initial-state shift (eV; Au 4f, Na 1s and Si 2p) from its own site in the perfect crystal, or for one of the defect's own atoms from its reference", "rows": ["Na1 0.737 0.736 -0.738 -1.58", "Au2 -0.737 -0.736 0.738 -1.11", "Si3 -2.074 -2.070 2.072 -1.27", "Si4 0.731 0.735 2.023 -1.12", "Si5 -2.023 0.734 -0.731 -1.12", "Si6 0.733 -2.021 -0.733 -1.12", "Si7 2.177 -0.751 -2.177 -0.42", "Si8 -0.754 2.178 -2.175 -0.42", "Si9 2.175 2.178 0.753 -0.43", "Si10 0.734 0.737 -3.494 -0.32", "Si11 3.493 0.737 -0.735 -0.32", "Si12 0.734 3.495 -0.735 -0.32", "Si13 -0.657 -3.365 3.368 -0.73", "Si14 -3.369 -3.365 0.657 -0.73", "Si15 -3.369 -0.654 3.368 -0.73", "Si16 2.110 -0.580 3.354 -0.67", "Si17 -0.583 2.113 3.354 -0.67"]}, "references": {"Au_Si(-1)": "One Au lies on a 4-fold site of Si, with 4 Si at 2.38 to 2.39 Å.", "Na_i(+1)": "One Na lies between the sites, with 10 Si at 2.50 to 2.78 Å."}, "primitive_cell_Å": ["0.0000 2.7221 -2.7221", "-2.7221 -2.7221 0.0000", "0.0000 2.7221 2.7221"], "supercell_matrix": [[-3, -6, -3], [-3, 0, 3], [-3, 0, -3]], "nearest_image_Å": 16.3}, "run_times": ["r²SCAN relaxation in VASP, with core levels and a triplet's single point, 3 runs (216 to 217 atoms): 602 to 1,037 s each on 16 vCPUs (AMD EPYC, Intel Xeon).", "r²SCAN relaxation of the perfect cell in VASP, with core levels (216 atoms): 389 s on 16 vCPUs (AMD EPYC).", "r²SCAN single point in VASP, and its Bader charges in critic2 (216 atoms): 1,097 s on 16 vCPUs (AMD EPYC).", "r²SCAN single points without a core hole and with each, in VASP, from a semilocal warm-up, 4 runs (216 to 217 atoms): 454 to 2,283 s each on 16 vCPUs (AMD EPYC).", "HSE06 single point without a core hole, in VASP, from a semilocal warm-up, 4 runs (216 to 217 atoms): 643 to 1,423 s each on 16 vCPUs (AMD EPYC, Intel Xeon).", "HSE06 single point with a core hole, in VASP, from a semilocal warm-up, 6 runs (216 to 217 atoms): 1,103 to 1,704 s each on 16 vCPUs (AMD EPYC).", "PBEsol single points without a core hole and with each, in VASP, from a semilocal warm-up, 4 runs (216 to 217 atoms): 262 to 830 s each on 16 vCPUs (AMD EPYC).", "PBEsol single point without a core hole, in VASP, from a semilocal warm-up (216 atoms): 176 s on 16 vCPUs (AMD EPYC)."]}